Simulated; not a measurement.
{"material": "amorphous Hf₀.₉Nb₀.₁O₂.₀₅ on GaN", "family": "amorphous insulators on GaN and silicon carbide", "design": {"channel": "GaN", "host": "Hf", "guest": "Nb", "share": 0.1, "nitrogen": 0}, "what": "one cell of amorphous Hf₀.₉Nb₀.₁O₂.₀₅", "formula": "Hf32Nb4O74", "method": "Quenched from the melt with the learned potential PET-MAD, which also gave the vibrations, and relaxed with its cell in r²SCAN (our DFT code). The gap with vibrations is from one snapshot, so its difference from the gap at rest is noisy. A gap is at Γ. It passes over one filled level for every 20 anions, and up to as many empty ones that are spread over fewer than ten atoms. The optical permittivity is from r²SCAN in VASP.", "check_against_measurements": {"summary": "Barriers for holes were compared with 18 photoemission values from three groups, mostly of simple oxides on GaN. A change of insulator within one group's values was 0.63 eV off, against 1.03 eV for predicting no change, but among the metal oxides alone it was hardly better than predicting no change. Barriers for electrons failed the same check (1.6 eV off, no better than no change), and oxynitrides, the interface's own dipole and the other properties are unchecked.", "properties": {"barrier for holes": {"bar": "missed, with an error in a change of 0.63 eV, where 0.5 was allowed and predicting no change gives 1.03", "least_change_taken_as_resolved": "0.65 eV"}}, "failed": {"barrier for electrons": "an error in a change of 1.63 eV, against a bar of 0.50 and 1.60 for predicting no change"}}, "known_limit": "Against 12 measured cases on GaN and SiC, ten of this method's conduction edges were within about 0.8 eV, as often high as low. MgO's was about 3 eV too low, and that of an oxide of Al and Ti 1.5 eV too high. So a change in the barrier for electrons between insulators was no better than predicting none.", "caveats": ["By our own rule, a cell is partly crystallised if its cations' strongest Bragg peak is over half a perfect crystal's. Glassy ones have 0.15 to 0.4 of it, and some lie between.", "The hybrid's gaps of these glasses can miss those of real films by about 2 eV either way. Silica's is 9.9 eV against a measured 8.9 (Afanas'ev and Stesmans, 2000), and MgO's barriers on GaN are 2.3 eV for holes and 0.1 for electrons, against a measured 1.2 and 2.8 (Supardan and colleagues, 2019)."], "quench_ps": 14.4, "partly_crystallised": false, "density_g_cm3": 8.862, "optical_permittivity_zz": 4.488, "gap_ev": {"r2scan": 4.258, "hse06": 5.378, "dielectric_dependent_pbe0": 5.892, "dielectric_dependent_pbe0_with_vibrations": 5.617}, "cations": {"Hf": {"anions_around": 6.5, "median_bond_angstrom": 2.112}, "Nb": {"anions_around": 6.25, "median_bond_angstrom": 2.035}}, "largest_force_left_ev_angstrom": 0.014, "structure_from_learned_potential": {"lattice_angstrom": [[11.023, 0.0, 0.0], [0.0, 11.023, 0.0], [0.0, 0.0, 11.023]], "sites_fractional": [["Hf", 0.9405, 0.9026, 0.3997], ["O", 0.4139, 0.4423, 0.5766], ["O", 0.0312, 0.5787, 0.2975], ["Hf", 0.1947, 0.1235, 0.5406], ["O", 0.3952, 0.5313, 0.7874], ["O", 0.882, 0.3383, 0.2426], ["O", 0.8432, 0.0059, 0.2787], ["Nb", 0.8014, 0.5558, 0.6618], ["O", 0.7178, 0.5067, 0.9305], ["O", 0.091, 0.9648, 0.9848], ["O", 0.8421, 0.9581, 0.0208], ["O", 0.0668, 0.1628, 0.1627], ["O", 0.2754, 0.0949, 0.0791], ["O", 0.7895, 0.6925, 0.05], ["O", 0.6469, 0.9454, 0.9339], ["Hf", 0.9173, 0.5731, 0.9237], ["O", 0.8195, 0.3734, 0.7173], ["O", 0.6785, 0.2372, 0.3699], ["Hf", 0.2625, 0.8395, 0.6981], ["Hf", 0.1457, 0.7346, 0.2726], ["O", 0.9554, 0.7619, 0.8984], ["Hf", 0.665, 0.0522, 0.3335], ["Hf", 0.5076, 0.1493, 0.7499], ["O", 0.9351, 0.16, 0.697], ["Nb", 0.4076, 0.787, 0.166], ["O", 0.2763, 0.0823, 0.3672], ["O", 0.5045, 0.114, 0.4136], ["O", 0.5593, 0.4431, 0.1387], ["O", 0.2409, 0.7658, 0.1135], ["Hf", 0.212, 0.0892, 0.9004], ["Hf", 0.3822, 0.4486, 0.1782], ["O", 0.6419, 0.1172, 0.1583], ["O", 0.2874, 0.5913, 0.276], ["O", 0.5162, 0.1157, 0.9389], ["Hf", 0.7986, 0.2204, 0.5883], ["Hf", 0.6967, 0.3711, 0.2468], ["O", 0.8073, 0.7549, 0.3397], ["Nb", 0.9789, 0.3201, 0.0897], ["O", 0.0348, 0.0235, 0.5112], ["O", 0.0793, 0.8034, 0.6885], ["O", 0.2938, 0.4196, 0.0327], ["Hf", 0.0264, 0.3222, 0.767], ["Hf", 0.3106, 0.5405, 0.4511], ["O", 0.943, 0.3827, 0.9222], ["O", 0.3848, 0.207, 0.5971], ["Hf", 0.9754, 0.0103, 0.132], ["Hf", 0.3239, 0.3547, 0.7222], ["Hf", 0.0623, 0.6484, 0.584], ["Nb", 0.6757, 0.3576, 0.8443], ["O", 0.5126, 0.3315, 0.8104], ["Hf", 0.2722, 0.5561, 0.9187], ["O", 0.5691, 0.9786, 0.7042], ["O", 0.1463, 0.0247, 0.7261], ["Hf", 0.1138, 0.7833, 0.9758], ["Hf", 0.6189, 0.6061, 0.0553], ["Hf", 0.9748, 0.9676, 0.6804], ["O", 0.6127, 0.4534, 0.3969], ["Hf", 0.5072, 0.2928, 0.4686], ["O", 0.3195, 0.82, 0.3196], ["O", 0.8899, 0.5855, 0.5212], ["O", 0.0691, 0.7633, 0.4392], ["O", 0.7595, 0.0498, 0.5126], ["O", 0.1632, 0.2732, 0.6466], ["O", 0.4032, 0.2507, 0.1846], ["O", 0.1339, 0.4946, 0.4941], ["O", 0.1184, 0.368, 0.2013], ["O", 0.5945, 0.8918, 0.4398], ["O", 0.4294, 0.8918, 0.0353], ["O", 0.809, 0.9291, 0.7575], ["O", 0.4481, 0.7723, 0.7091], ["O", 0.0714, 0.9224, 0.2706], ["O", 0.3334, 0.2021, 0.8212], ["Hf", 0.8876, 0.6446, 0.2097], ["O", 0.8777, 0.8487, 0.5635], ["O", 0.3427, 0.9638, 0.8196], ["O", 0.8997, 0.3259, 0.4885], ["O", 0.9769, 0.5376, 0.7327], ["O", 0.0116, 0.7591, 0.1387], ["O", 0.7037, 0.1792, 0.8072], ["O", 0.8833, 0.1772, 0.0566], ["O", 0.132, 0.2482, 0.4055], ["O", 0.7958, 0.6714, 0.7816], ["O", 0.4701, 0.6428, 0.4654], ["O", 0.4879, 0.9567, 0.2375], ["O", 0.0909, 0.2208, 0.9042], ["O", 0.3026, 0.955, 0.5597], ["O", 0.6892, 0.2967, 0.0039], ["O", 0.3589, 0.3814, 0.3602], ["Hf", 0.4975, 0.8755, 0.8597], ["Hf", 0.0249, 0.3938, 0.3751], ["O", 0.1833, 0.4358, 0.8036], ["O", 0.5592, 0.7117, 0.2233], ["O", 0.6148, 0.2496, 0.6095], ["O", 0.2537, 0.6688, 0.5917], ["Hf", 0.4973, 0.6068, 0.6506], ["O", 0.2549, 0.7419, 0.8641], ["Hf", 0.7208, 0.1094, 0.9855], ["Hf", 0.6988, 0.8897, 0.5984], ["Hf", 0.2246, 0.207, 0.2419], ["Hf", 0.4088, 0.9559, 0.4124], ["O", 0.9188, 0.4983, 0.0955], ["O", 0.6719, 0.6934, 0.5736], ["O", 0.5971, 0.726, 0.9152], ["O", 0.6368, 0.4979, 0.6966], ["Hf", 0.4559, 0.0904, 0.1045], ["O", 0.729, 0.5547, 0.2393], ["O", 0.4224, 0.6243, 0.0618], ["Hf", 0.6426, 0.6539, 0.3831], ["Hf", 0.7784, 0.822, 0.9098], ["O", 0.098, 0.5934, 0.9671]]}, "structure_after_r2scan": {"lattice_angstrom": [[11.236, 0.148, 0.125], [0.148, 10.801, 0.287], [0.125, 0.287, 11.231]], "sites_fractional": [["Hf", 0.9462, 0.9091, 0.4115], ["O", 0.4073, 0.44, 0.573], ["O", 0.0292, 0.5851, 0.2823], ["Hf", 0.1921, 0.1138, 0.5398], ["O", 0.3726, 0.5193, 0.7872], ["O", 0.88, 0.3516, 0.2701], ["O", 0.8449, 0.0096, 0.2832], ["Nb", 0.8045, 0.5663, 0.6543], ["O", 0.7257, 0.4925, 0.9232], ["O", 0.0998, 0.9704, 0.0043], ["O", 0.8401, 0.9686, 0.0148], ["O", 0.053, 0.1571, 0.1595], ["O", 0.2695, 0.1077, 0.0706], ["O", 0.8138, 0.6888, 0.0238], ["O", 0.65, 0.945, 0.9297], ["Hf", 0.9085, 0.5501, 0.9145], ["O", 0.8135, 0.3743, 0.7128], ["O", 0.6574, 0.25, 0.3631], ["Hf", 0.2683, 0.8345, 0.7023], ["Hf", 0.1381, 0.7424, 0.2744], ["O", 0.9726, 0.8395, 0.8611], ["Hf", 0.6722, 0.0635, 0.3366], ["Hf", 0.4967, 0.1413, 0.7523], ["O", 0.9336, 0.1474, 0.7001], ["Nb", 0.3986, 0.7677, 0.1704], ["O", 0.2669, 0.0708, 0.3693], ["O", 0.4973, 0.1002, 0.4061], ["O", 0.5893, 0.4328, 0.153], ["O", 0.2302, 0.7652, 0.115], ["Hf", 0.2148, 0.0789, 0.8972], ["Hf", 0.4082, 0.4478, 0.1734], ["O", 0.6227, 0.0833, 0.1604], ["O", 0.3069, 0.5839, 0.2564], ["O", 0.5057, 0.1066, 0.9381], ["Hf", 0.8026, 0.2172, 0.5981], ["Hf", 0.7082, 0.4116, 0.2889], ["O", 0.8252, 0.7614, 0.3377], ["Nb", 0.9578, 0.3171, 0.1095], ["O", 0.0422, 0.0192, 0.5179], ["O", 0.0943, 0.7881, 0.6748], ["O", 0.2997, 0.4405, 0.0383], ["Hf", 0.0179, 0.3093, 0.7619], ["Hf", 0.3377, 0.5665, 0.4363], ["O", 0.9503, 0.3673, 0.9332], ["O", 0.3783, 0.1949, 0.599], ["Hf", 0.9652, 0.0029, 0.133], ["Hf", 0.3081, 0.3515, 0.7102], ["Hf", 0.0797, 0.6364, 0.5823], ["Nb", 0.661, 0.3529, 0.8284], ["O", 0.5049, 0.3282, 0.7845], ["Hf", 0.2412, 0.5429, 0.9074], ["O", 0.568, 0.973, 0.7023], ["O", 0.1518, 0.0055, 0.7301], ["Hf", 0.1039, 0.7905, 0.9761], ["Hf", 0.6435, 0.5954, 0.045], ["Hf", 0.9793, 0.9447, 0.6962], ["O", 0.6846, 0.5049, 0.4317], ["Hf", 0.4957, 0.2724, 0.4744], ["O", 0.3033, 0.7835, 0.345], ["O", 0.9098, 0.576, 0.5245], ["O", 0.0647, 0.7569, 0.4415], ["O", 0.7649, 0.0575, 0.505], ["O", 0.1551, 0.2706, 0.6407], ["O", 0.3829, 0.2506, 0.1946], ["O", 0.1583, 0.5049, 0.4707], ["O", 0.1037, 0.362, 0.2041], ["O", 0.6099, 0.8946, 0.4268], ["O", 0.4351, 0.8725, 0.0331], ["O", 0.7974, 0.941, 0.7449], ["O", 0.4459, 0.7613, 0.7271], ["O", 0.071, 0.9235, 0.2749], ["O", 0.3276, 0.2055, 0.8213], ["Hf", 0.8874, 0.656, 0.1976], ["O", 0.8843, 0.8484, 0.5716], ["O", 0.3517, 0.9642, 0.815], ["O", 0.913, 0.3166, 0.4978], ["O", 0.9776, 0.5227, 0.731], ["O", 0.9955, 0.7877, 0.132], ["O", 0.7018, 0.1772, 0.8026], ["O", 0.8509, 0.1893, 0.0839], ["O", 0.146, 0.2537, 0.4041], ["O", 0.8207, 0.673, 0.7807], ["O", 0.4849, 0.6584, 0.4832], ["O", 0.4155, 0.9491, 0.2265], ["O", 0.0836, 0.1948, 0.8821], ["O", 0.308, 0.9478, 0.5587], ["O", 0.6445, 0.2893, 0.9833], ["O", 0.4358, 0.4157, 0.3578], ["Hf", 0.5036, 0.8677, 0.8658], ["Hf", 0.0329, 0.4007, 0.3808], ["O", 0.168, 0.4232, 0.804], ["O", 0.5342, 0.7377, 0.2631], ["O", 0.6138, 0.2388, 0.6012], ["O", 0.2698, 0.6604, 0.5952], ["Hf", 0.4826, 0.5979, 0.6603], ["O", 0.2435, 0.7372, 0.8711], ["Hf", 0.7041, 0.1086, 0.9901], ["Hf", 0.7037, 0.8997, 0.5993], ["Hf", 0.2091, 0.1962, 0.2351], ["Hf", 0.4011, 0.9391, 0.405], ["O", 0.8989, 0.4921, 0.0991], ["O", 0.693, 0.7096, 0.5785], ["O", 0.6175, 0.7228, 0.9084], ["O", 0.6363, 0.5134, 0.706], ["Hf", 0.4418, 0.0906, 0.105], ["O", 0.7149, 0.6012, 0.2201], ["O", 0.4617, 0.6224, 0.0775], ["Hf", 0.6563, 0.6925, 0.3898], ["Hf", 0.7893, 0.8344, 0.8991], ["O", 0.0703, 0.6036, 0.9636]]}, "run_times": ["r²SCAN and HSE06 on the channel's crystal in our DFT code (4 atoms): 11 s on 16 vCPUs (Intel Xeon).", "melt, quench and vibrations of the glass with PET-MAD, 6 runs (110 atoms): 1,547 to 1,748 s each on 4 vCPUs (AMD EPYC).", "r²SCAN relaxation of the glass in our DFT code, 6 runs (110 atoms): 543 to 1,457 s each on 16 vCPUs (Intel Xeon).", "levels of the glass in our DFT code, once with HSE06 and twice with dielectric-dependent PBE0, 6 runs (110 atoms): 823 to 1,585 s each on 16 vCPUs (Intel Xeon).", "melt and quench of the insulator on the channel with PET-MAD, 10 runs (287 atoms): 1,143 to 1,571 s each on 16 vCPUs (AMD EPYC).", "r²SCAN relaxation of the stack in our DFT code, 10 runs (377 atoms): 505 to 2,061 s each on 16 vCPUs (Intel Xeon)."]}